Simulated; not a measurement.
{"formula": "LaAlO3", "space_group": "R-3c", "property": "a dopant's or impurity's charge states, levels and formation energy", "of": {"defect": "Gd on La's site"}, "series": ["Guests on La's site in LaAlO3 (R-3c)", "Gd on La's site in different crystals"], "results": {"r²SCAN": {"method": {"name": "r²SCAN supercell at one k-point, searched from several starting structures in PBEsol, corrected for its size, and set against HSE06's band edges, with the 4f electrons of Gd held in the core, as many as Gd³⁺ has", "program": "VASP 6.6.1 for the supercells and the alignment of the band edges, and our DFT code for the host's permittivities, gap in HSE06 and competing phases, with our own scripts for the search, the relaxations and the size correction", "known_error": "As it's run here, against 16 measured levels of s and p elements on a site (12 in Si or Ge), this method was 0.09 eV off on average, or 7% of the gap (34% at worst), where guessing mid-gap is 31% off. That passed our mark. It gave no value for 2 more. The tests of the method as it's run here weren't blind: the calculation, and our rules for which values count, were refined after results on those cases had been seen, though nothing was fitted to them. Any level at which the 4f shell of Gd gains or loses an electron is missing, and so is any charge that needs one. Formation energies were checked only for 8 interstitial 3d metals in Si, and were 0.43 eV (16%) from measured ones on average, and mostly too low.", "formation_energies": "They are VASP's, all raised by 0.08 eV, which is our DFT code's difference from it on single points at a charge of 0, each with its own elements. That is because VASP's PAW files here are lighter."}, "values": {"host_band_gap_in_HSE06_eV": 5.32, "stable_charges": [0], "transition_levels": [], "formation_energy_with_fermi_level_at_valence_band_top_eV": {"0": 0.22}, "formation_energy_with_fermi_level_in_mid_gap_eV": 0.22, "growth_for_these_energies": {"favours_the_defect": "most", "chemical_potentials_from_elements_at_0_K_eV": {"Gd": -1.08, "La": -1.12}, "in_equilibrium_with": ["solid GdAlO₃ from the Materials Project"]}}, "bader_charges": {"method": "Bader's partition of r²SCAN's density in our DFT code, on VASP's structures and spins, in units of e. They are usually much smaller than formal charges.", "by_the_cell's_charge": {"0": {"guest": 2.21, "atom_that_it_replaces": 2.15, "nearest_neighbours": [{"element": "O", "count": 12, "mean_charge": -1.59, "in_the_perfect_crystal": -1.58}]}}}, "second_code": {"method": "Our DFT code repeated the stable states in r²SCAN as single points on VASP's structures and spins, with its own PAW files and its own energies of the elements. It then searched each for a lower electronic state, with the spin free and the atoms held. The structures, the band edges, any change in a larger supercell and any hydrogen-like estimate are taken from the first calculation, so those aren't checked. For a localised carrier only the closed shell at its structure was repeated, since its energy is taken from that.", "formation_energy_from_the_elements_in_mid_gap": {"VASP_eV": 0.18, "dft_eV": 0.26, "difference_as_percent": 44.3}, "search_by_charge": {"0": "It found no state more than 0.05 eV lower."}}}, "HSE06": {"method": {"name": "HSE06 supercell at one k-point, with the atoms relaxed from where r²SCAN left them after a search in PBEsol, and corrected for its size, with the 4f electrons of Gd held in the core, as many as Gd³⁺ has", "program": "Our DFT code, after the semilocal runs in VASP 6.6.1, with our own scripts for the search, the relaxations and the size correction", "known_error": "As it's run here, against 18 measured levels of s and p elements on a site (13 in Si or Ge), this method was 0.08 eV off on average, or 9% of the gap (36% at worst), and mostly too high, where guessing mid-gap is 32% off. That passed our mark. The tests of the method as it's run here weren't blind: the calculation, and our rules for which values count, were refined after results on those cases had been seen, though nothing was fitted to them. Any level at which the 4f shell of Gd gains or loses an electron is missing, and so is any charge that needs one."}, "values": {"stable_charges": null, "transition_levels": null}}, "DD-RSH-CAM": {"method": {"name": "DD-RSH-CAM supercell at one k-point, with the atoms relaxed from where r²SCAN left them after a search in PBEsol, and corrected for its size, with the 4f electrons of Gd held in the core, as many as Gd³⁺ has", "program": "Our DFT code, after the semilocal runs in VASP 6.6.1, with our own scripts for the search, the relaxations and the size correction", "known_error": "As it's run here, against 16 measured levels of s and p elements on a site (13 in Si or Ge), this method was 0.10 eV off on average, or 10% of the gap (42% at worst), and mostly too high, where guessing mid-gap is 31% off. That passed our mark. It gave no value for 2 more. The tests of the method as it's run here weren't blind: the calculation, and our rules for which values count, were refined after results on those cases had been seen, though nothing was fitted to them. Any level at which the 4f shell of Gd gains or loses an electron is missing, and so is any charge that needs one."}, "values": {"host_band_gap_eV": 6.42, "stable_charges": null, "transition_levels": [{"charges": "+2/0", "above_valence_band_eV": null, "below_conduction_band_eV": null}]}}}, "formation_energy_from_the_elements_in_mid_gap": {"about": "The guest comes from its element at 0 K, and any atom that it replaces returns to its own, so no compound limits their chemical potentials. The Fermi level is in the middle of HSE06's gap, and each method has its own lowest charge there. The elements have r²SCAN's structures and magnetic orders in each method, but for weak moments and moves worth under 0.05 eV, and any change that r²SCAN found in a larger supercell is added in each. Unless it's noted otherwise, the r²SCAN and rev-vdW-DF2 values are VASP's, shifted by our DFT code's difference from it on single points in r²SCAN. The HSE06 value comes from the same code and supercells as its levels, with no dispersion forces. The rev-vdW-DF2 value comes from single points in VASP on r²SCAN's structures and spins, at each charge within 0.5 eV of the lowest in r²SCAN. HSE06's and rev-vdW-DF2's formation energies haven't been checked against measurements. The 4f electrons of Gd are held in the core, in the metal too, which may move all these values alike by some tenths of an eV.", "r²SCAN": {"program": "VASP, shifted towards our DFT code", "charge": 0, "energy_eV": 0.26}, "HSE06": {"no_value": "It isn't settled in this method."}, "rev-vdW-DF2": {"program": "VASP, shifted towards our DFT code", "charge": 0, "energy_eV": 0.27}, "agreement": {"on_the_sign": "they agree", "spread_eV": 0.01, "spread_as_percent_of_the_mean_size": 4}}, "explaining_quantities": {"about": "These are for the first supercell, and the charges that came out stable, except those whose energy is only an estimate. Each functional relaxes from the last one's structure, and stops once it's predicted to gain under 8 meV more (16 in r²SCAN, after its first step), so distances may be a few hundredths of an Å off its own minimum, or still the last one's. One k-point can split bonds that should be equal, by as much as 6% for a soft centre in a narrow gap, and so a splitting of that size doesn't show a real distortion. A guest's move off its site may be false too. Orbitals are Kohn–Sham ones at the supercell's one k-point, which misses the band edges, and count from that functional's own valence-band top with no correction for the cell's charge, so they aren't transition levels. The nearest atoms needn't all be bonded.", "host_band_edges_on_r²SCAN's_structure_with_the_mean_potentials_aligned": {"r²SCAN": {"valence_band_top_eV": 0.0, "conduction_band_bottom_eV": 4.39}, "HSE06": {"valence_band_top_eV": -0.78, "conduction_band_bottom_eV": 4.54}}, "host_static_permittivity_in_r²SCAN_principal_values": [26.1, 26.1, 29.2], "r²SCAN": {"moments_and_shares": "within VASP's atomic spheres", "nearest_atoms_of_the_replaced_atom_Å": {"O": [2.52, 2.52, 2.52, 2.68, 2.68, 2.68, 2.68, 2.68, 2.68, 2.84, 2.85, 2.85]}, "by_charge": {"+1": {"is_settled": false, "nearest_atoms_Å": {"O": [2.39, 2.42, 2.45, 2.52, 2.55, 2.58, 2.7, 2.7, 2.72, 2.89, 2.89, 2.98]}, "largest_move_of_a_host_atom_Å": 0.38, "percent_of_the_trapped_carrier_on_the_guest": 1}, "0": {"nearest_atoms_Å": {"O": [2.39, 2.47, 2.48, 2.48, 2.5, 2.6, 2.72, 2.83, 2.83, 2.83, 2.85, 2.87]}, "guest_off_its_site_Å": 0.04, "largest_move_of_a_host_atom_Å": 0.39, "the_cell's_moment_μB": 0, "highest_filled_orbital": {"eV": -0.09, "percent_on_the_guest": 0}, "lowest_empty_orbital": {"eV": 4.72, "percent_on_the_guest": 7}}}}, "HSE06": {"moments_and_shares": "Hirshfeld's and Voronoi's, in our DFT code", "nearest_atoms_of_the_replaced_atom_Å": {"O": [2.49, 2.49, 2.5, 2.68, 2.68, 2.69, 2.69, 2.69, 2.69, 2.86, 2.88, 2.88]}, "by_charge": {"+2": {"is_settled": false, "nearest_atoms_Å": {"O": [2.33, 2.4, 2.4, 2.45, 2.45, 2.49, 2.55, 2.75, 2.75, 2.81, 2.99], "Al": [3.04]}, "guest_off_its_site_Å": 0.3, "largest_move_of_a_host_atom_Å": 1.1, "the_cell's_moment_μB": 0, "highest_filled_orbital": {"eV": -0.15, "percent_on_the_guest": 0}, "lowest_empty_orbital": {"eV": 4.79, "percent_on_the_guest": 0}}, "0": {"is_settled": false, "nearest_atoms_Å": {"O": [2.38, 2.46, 2.47, 2.49, 2.49, 2.65, 2.69, 2.83, 2.83, 2.84, 2.87, 2.89]}, "guest_off_its_site_Å": 0.04, "largest_move_of_a_host_atom_Å": 0.39, "the_cell's_moment_μB": 0, "highest_filled_orbital": {"eV": -0.1, "percent_on_the_guest": 0}, "lowest_empty_orbital": {"eV": 5.85, "percent_on_the_guest": 4}}}}, "DD-RSH-CAM": {"moments_and_shares": "Hirshfeld's and Voronoi's, in our DFT code", "nearest_atoms_of_the_replaced_atom_Å": {"O": [2.5, 2.51, 2.51, 2.68, 2.68, 2.68, 2.69, 2.69, 2.69, 2.86, 2.86, 2.87]}, "by_charge": {"+2": {"is_settled": false, "nearest_atoms_Å": {"O": [2.34, 2.39, 2.4, 2.45, 2.46, 2.49, 2.57, 2.74, 2.77, 2.79, 2.98], "Al": [3.03]}, "guest_off_its_site_Å": 0.29, "largest_move_of_a_host_atom_Å": 1.12, "the_cell's_moment_μB": 0, "highest_filled_orbital": {"eV": -0.15, "percent_on_the_guest": 0}, "lowest_empty_orbital": {"eV": 6.27, "percent_on_the_guest": 1}}, "0": {"is_settled": false, "nearest_atoms_Å": {"O": [2.41, 2.48, 2.49, 2.49, 2.5, 2.64, 2.71, 2.83, 2.83, 2.84, 2.85, 2.88]}, "guest_off_its_site_Å": 0.04, "largest_move_of_a_host_atom_Å": 0.38, "the_cell's_moment_μB": 0, "highest_filled_orbital": {"eV": -0.1, "percent_on_the_guest": 0}, "lowest_empty_orbital": {"eV": 6.87, "percent_on_the_guest": 4}}}}}, "structure": {"host": {"relaxed_in": "r²SCAN", "relaxed_by": "our DFT code", "cell": {"a": 5.369, "c": 13.111}, "sites": [["La", "6a", 0, 0, 0.25], ["Al", "6b", 0, 0, 0], ["O", "18e", 0.47, 0, 0.25]], "starting_structure": "a measured one from the Crystallography Open Database"}, "defect_in_r²SCAN": {"supercell_vectors_Å": [[-5.369, 3.1, 8.74], [-5.369, -3.1, -8.74], [0.0, -6.199, 8.74]], "the_16_nearest_atoms_from_the_guest_by_charge_Å": {"+1, not settled": [["O", -1.12, 0.85, 1.93], ["O", 1.23, -2.08, -0.1], ["O", -1.13, -0.73, -2.05], ["O", 0.14, 1.58, -1.97], ["O", -1.4, -2.12, 0.18], ["O", 2.57, 0.19, -0.07], ["O", 0.15, -1.47, 2.25], ["O", -2.69, 0.21, -0.1], ["O", 1.24, 2.41, 0.13], ["O", 1.53, 0.83, 2.3], ["O", 1.52, -0.69, -2.36], ["O", -1.44, 2.6, -0.08], ["Al", 0.04, -2.97, 1.09], ["Al", -2.63, -1.41, -1.09], ["Al", 2.72, -1.42, -1.1], ["Al", 0.06, 0.13, 3.26]], "0": [["O", -1.19, 0.7, 1.95], ["O", 1.15, -2.18, -0.06], ["O", -1.21, -0.84, -2.0], ["O", 0.07, 1.45, -2.02], ["O", 2.5, 0.06, -0.06], ["O", 1.16, 2.32, 0.22], ["O", -1.49, -2.27, 0.22], ["O", -2.82, 0.07, -0.06], ["O", 1.45, 0.68, 2.33], ["O", 0.07, -1.62, 2.32], ["O", -1.51, 2.41, -0.07], ["O", 1.44, -0.82, -2.34], ["Al", -0.03, 0.0, -3.23], ["Al", 2.64, -1.54, -1.06], ["Al", 2.64, 1.54, 1.12], ["Al", -0.03, 3.09, -1.05]]}}}, "notes": {"on all the methods": ["Charges from +2 to −2 were calculated, in a supercell of 80 atoms whose images lie 10.7 Å apart. There, at one mean-value k-point, away from Γ, VASP relaxed 49 defect structures with PBEsol, and then, with r²SCAN, the best at each charge that the defect held. A relaxation stops, often at its first step in the second functional, once it is predicted to gain under 4 meV more in the first or 8 meV in the second (16 after its first step), and that gain is counted. One that runs out of steps may have up to 50 meV left. The size correction (after Kumagai and Oba) uses a static permittivity of 26 to 29 by axis. Of the structures in PBEsol, 24 began from random distortions, at charges of +2 and 0, and twelve of these came to no usable end. Where PBEsol left other forms near the best there, the lowest few were relaxed in r²SCAN too. Last, one in PBEsol began from the best structure of a nearby charge. That stage found no clearly lower state that is counted.", "With r²SCAN, VASP also ran the states that are stable or nearly so in a larger supercell, of 200 atoms whose images lie 14.2 Å apart, but not every run there finished and came to rest. So they all keep the first cell's energies.", "An electron that might trap itself beside it wasn't sought.", "Every value leaves out spin–orbit coupling, which in r²SCAN hardly changes the host's gap.", "The host was relaxed with its symmetry kept. On a coarser k-mesh that both codes took, VASP's gap with the supercell's PAW files differs from our DFT code's in HSE06 by +0.005 eV (+0.1%), and in DD-RSH-CAM by +0.012 eV (+0.2%).", "DD-RSH-CAM's share of exact exchange comes from the electronic permittivity in r²SCAN, and wasn't made self-consistent. Fitted to the screening in the random-phase approximation on r²SCAN's bands, its inverse range is 1.53 Å⁻¹.", "The search can still miss a lower structure. In 91 settled defects of a random sample, twelve further random starting structures at each charge that they held lowered the least energy at some Fermi level by over 0.1 eV in 11, in r²SCAN's first supercell. The median of those falls was 0.4 eV (17% of the gap), and the largest 1.9 eV. Counting unstable charges too, 27 of 424 states fell by over 0.1 eV. This record's values include no such further random structures.", "To scale any error here, 0.1 eV is 1.9% of this crystal's gap in HSE06. The tests and other runs of ours that the methods' notes cite mostly used earlier builds of the programs."], "on r²SCAN": ["Aligned by the mean electrostatic potential, HSE06's valence-band top lies 0.78 eV below r²SCAN's, and its conduction-band bottom 0.14 eV above r²SCAN's, whose gap is 4.39 eV with the supercell's settings. Unless it is said below, a deep level stays put while those edges move, so its depth changes by that edge's shift.", "At a charge of 0, it has 12 O at 2.39 to 2.87 Å, where La had 12 O at 2.52 to 2.85 Å. At a charge of +1 the defect has the localised hole. It is shared by two O, which close from 2.63 to 2.51 Å and hold 44% and 18% of its orbital.", "At a charge of +2 it or the atoms near it can rearrange, but the best such structure that was found misses being stable by 0.09 eV where it comes nearest: it has 10 O at 2.31 to 2.75 Å, where La had 12 O at 2.52 to 2.85 Å (of which 2 O are now 2.99 to 3.21 Å away), and lies 0.3 Å off the site, and one O atom has moved 1.1 Å towards the defect's site, and two O have formed a bond of 1.53 Å.", "The following capture's numbers are only for information, and aren't settled, since the energy of one of its two charges isn't. At a charge of +1 the defect can capture an electron from the conduction-band bottom, which frees 4.96 eV. The atoms then move, by 2.5 amu^½ Å in mass-weighted distance, and give 0.83 eV to phonons, so the emission peaks at 4.13 eV. Of that relaxation, 0.35 eV is the correction for the cell's size, mostly for the ions' polarisation beyond it. The motion and its forces are only those within the cell. By the forces that set off that motion, the phonons' mean energy is 60 meV, and so the Huang–Rhys factor is 14. That makes the band 0.53 eV wide at half its height in the cold, and 0.58 eV at 300 K. The two states' parabolas cross 5.2 eV up, which is the classical barrier to capture without light. Any error in HSE06's gap passes into these energies.", "At a charge of −1 at least one starting structure didn't settle, or moved atoms too far out for this cell, and is left out. The 4f electrons of Gd are held in the core, so any band edge, level or trapping that they would bring is left out. Much of the conduction-band bottom lies on La, whose 4f levels r²SCAN misplaces, so the defect's levels are less sure than usual. No sure result came of the search for a distortion that traps a hole at a charge of 0, so a lower state at a charge of +1 may have been missed.", "These further numbers aren't settled. At a charge of +1 the search for a trapped hole found one that is bound by 0.37 eV, but its atoms hadn't come to rest. The distortion that traps the hole costs 0.98 eV, so that its light would peak at 3.96 eV.", "A hole traps itself beside it by 0.36 eV, and in the perfect crystal by 0.36 eV, so the defect hardly binds it, and the energy and levels at a charge of +1 aren't counted.", "These numbers aren't settled, and are only for information. With the Fermi level at the valence-band top, the formation energy came out at −0.05 eV at a charge of +2 and −0.14 eV at +1. A localised carrier's energy is from an orbital of the distorted cell without it, and moves with its band edge from r²SCAN to HSE06. Counted from the valence-band top, the runs put the level (+1/0) at 0.36 eV.", "O₂ is taken as no richer than at 1000 K and 1 bar, and all else is at 0 K.", "HSE06 often makes so wide a gap too narrow, by a few tenths of an eV or, in the widest, by over 2 eV, so levels may lie further from one edge or both than is given, and one just inside the true gap may be missed. The edges' error also passes into the formation energies of charged states, and of those with a shallow or localised carrier.", "The chemical potentials rest on energies at 0 K in r²SCAN, by our DFT code, of the elements, the host and any competing phases, each relaxed within its symmetry and searched for lower magnetic states in small cells. Those phases were picked from lists of known and predicted crystals by earlier calculations and learned potentials' estimates, so one may have been missed. Unmeasured cells that seem to be only the host with a little of the guest weren't counted.", "The formation energy depends only on the difference between the two chemical potentials, and other pairs may give the same.", "In our DFT code's runs too the 4f electrons of Gd were held in the core, which can put a potential that is counted from the metal some tenths of an eV off.", "Only the nearest neighbours are listed, so longer bonds may be left out."], "on HSE06": ["Our DFT code then relaxed the perfect cell and three of the defect's structures in HSE06, on the same lattice. The perfect cell's atoms moved by up to 0.03 Å, which gained 0.03 eV, and the defect's structures were given the same moves beforehand. The valence-band top and the gap of 5.48 eV are HSE06's by our DFT code for the crystal's own cell, whose atoms were relaxed likewise, but on a k-mesh and with its symmetry kept. That widened the gap by 0.16 eV.", "At each structure's end our DFT code searched for a lower electronic state, with the net spin free. The atoms were held in that search, so it can miss a state that is lower only once they have moved. For the states that count it found none more than 0.03 eV lower.", "Its levels in HSE06 aren't settled, since the study in r²SCAN, with self-interaction taken out, traps a hole on it, and the hybrid binds it less than that study does, and by under 0.6 eV if at all, starting from a structure from that study.", "Counting from the valence-band top, the study from r²SCAN's energies, in HSE06's gap of 5.32 eV on r²SCAN's structure, has (+1/0) at 0.36 eV. That study's energy at a charge of +1 isn't plain r²SCAN's, whose self-interaction tends to spread a carrier. The trapped hole's energy is taken from its orbital, as calculated in the same structure without that carrier. Not all of that study's levels are settled.", "These further numbers aren't settled. By HSE06's own states, at +2, +1 and 0, the metastable (+1/0) lies 0.01 eV above the valence-band top, and (+2/0) lies 0.21 eV above the valence-band top."], "on DD-RSH-CAM": ["Our DFT code then relaxed the perfect cell and three of the defect's structures in DD-RSH-CAM, on the same lattice. The perfect cell's atoms moved by up to 0.02 Å, which gained 0.02 eV, and the defect's structures were given the same moves beforehand. The valence-band top and the gap of 6.42 eV are DD-RSH-CAM's by our DFT code for the crystal's own cell, whose atoms were relaxed likewise, but on a k-mesh and with its symmetry kept. That widened the gap by 0.10 eV. DD-RSH-CAM's share of exact exchange falls from 100% at short range to 23% at long range, which is the inverse of the crystal's electronic permittivity, and is half way between at 0.3 Å.", "The study in r²SCAN has these doubts. A hole traps itself beside it by 0.36 eV, and in the perfect crystal by 0.36 eV, so the defect hardly binds it, and the energy and levels at a charge of +1 aren't counted. The hybrid started only from its structures, so a level beside a charge of +1 isn't settled here either.", "At each structure's end our DFT code searched for a lower electronic state, with the net spin free. The atoms were held in that search, so it can miss a state that is lower only once they have moved. For the states that count it found none more than 0.03 eV lower.", "As the Fermi level rises through the gap, the defect's charge seems to go from +2 to 0. (+2/0) isn't settled, and came out 1.01 eV above the valence-band top and 5.40 eV below the conduction-band bottom. It takes more than one electron at once (negative U), and there the charge +1 lies 0.23 eV higher. No negative state was found to be stable in the gap.", "Counting from the valence-band top, the study from r²SCAN's energies, in HSE06's gap of 5.3 eV, has (+1/0) at 0.36 eV. That puts (+1/0) 4.96 eV below HSE06's conduction-band bottom. That study's energy at a charge of +1 isn't plain r²SCAN's, whose self-interaction tends to spread a carrier. The trapped hole's energy is taken from its orbital, as calculated in the same structure without that carrier. Not all of that study's levels are settled.", "At a charge of 0, it has 12 O at 2.41 to 2.88 Å, where La had 12 O at 2.51 to 2.86 Å. At a charge of +2, it has 10 O at 2.34 to 2.79 Å, where La had 12 O at 2.51 to 2.86 Å (of which 2 O are now 2.98 to 3.20 Å away), and lies 0.3 Å off the site, and one O atom has moved 1.1 Å off its site, and two O have formed a bond of 1.47 Å.", "The defect's own relaxation in DD-RSH-CAM gained 0.10 eV at +2, 0.10 eV at +1 and 0.02 eV at 0. With self-interaction taken out, the study in r²SCAN traps a hole 0.36 eV from the valence-band top, at a charge of +1. Methods can differ by half an eV or more on such a carrier, even on one structure.", "The following capture's numbers are only for information, and aren't settled, since one of its two states isn't counted as stable. At a charge of +2 the defect can capture an electron from the conduction-band bottom, which frees 5.17 eV. The atoms then move, by 5.5 amu^½ Å in mass-weighted distance, and give 4.66 eV to phonons, so the emission peaks at 0.51 eV. Of that relaxation, 0.37 eV is the correction for the cell's size, mostly for the ions' polarisation beyond it. The motion and its forces are only those within the cell. By the forces that set off that motion, the phonons' mean energy is 70 meV, and so the Huang–Rhys factor is 66. That makes the band 1.35 eV wide at half its height in the cold, and 1.44 eV at 300 K. The two states' parabolas cross 0.01 eV up, which is the classical barrier to capture without light. Any error in DD-RSH-CAM's gap passes into these energies. This capture is at the level (+2/+1), 1.25 eV above the valence-band top and 5.17 eV below the conduction-band bottom. That isn't among the levels above, since the state at a charge of +1 misses being stable by 0.23 eV where it comes nearest. In that state, with one unpaired electron and 69% of the atoms' spin on one O, it has 11 O at 2.40 to 2.92 Å, where La had 12 O at 2.51 to 2.86 Å (of which 1 O is now 2.98 Å away).", "At a charge of −1 at least one starting structure didn't settle, or moved atoms too far out for this cell, and is left out. The 4f electrons of Gd are held in the core, so any band edge, level or trapping that they would bring is left out. Much of the conduction-band bottom lies on La, whose 4f levels r²SCAN misplaces, so the defect's levels are less sure than usual. No sure result came of the search for a distortion that traps a hole at a charge of 0, so a lower state at a charge of +1 may have been missed.", "In our tests on oxides of Zn, Cd or main-group metals, DD-RSH-CAM's gap was usually wider than the measured one, in nine of them by 0.7 eV on average. So this gap may be too wide, and levels may lie nearer one edge or both than is given.", "At a charge of +2, some of the holes are in a bond between the host's own O atoms. In DD-RSH-CAM the lowest such bond that we found in the perfect crystal, calculated likewise, has its own level (+2/0) 0.89 eV above the valence-band top.", "This Gd has no valence electron left to give once the defect's charge is 0, so at +2 the further holes are on the host's atoms.", "Only the nearest neighbours are listed, so longer bonds may be left out."]}, "run_times": ["HSE06 single point, with a search for lower states, in our DFT code (80 atoms): 240 s on 8 vCPUs (AMD EPYC).", "HSE06 relaxation, with a search for lower states, in our DFT code, 4 runs (80 atoms): 300 to 1,405 s each on 8 vCPUs (AMD EPYC, Intel Xeon).", "HSE06 band edges of the host in our DFT code (10 atoms): 9 s on 16 vCPUs (AMD EPYC).", "HSE06 relaxation of the host's own cell in our DFT code (10 atoms): 35 s on 8 vCPUs (Intel Xeon).", "HSE06 band edges of the host in our DFT code (10 atoms): 36 s on 8 vCPUs (Intel Xeon).", "DD-RSH-CAM single point, with a search for lower states, in our DFT code, 2 runs (80 atoms): 349 to 1,308 s each on 8 vCPUs (AMD EPYC, Intel Xeon).", "DD-RSH-CAM relaxation, with a search for lower states, in our DFT code, 4 runs (80 atoms): 354 to 6,041 s each on 8 vCPUs (AMD EPYC, Intel Xeon).", "DD-RSH-CAM band edges of the host in our DFT code (10 atoms): 19 s on 16 vCPUs (AMD EPYC).", "DD-RSH-CAM relaxation of the host's own cell in our DFT code (10 atoms): 54 s on 8 vCPUs (Intel Xeon).", "DD-RSH-CAM band edges of the host in our DFT code (10 atoms): 38 s on 8 vCPUs (AMD EPYC).", "r²SCAN single point, with a search for lower states, in our DFT code, 3 runs (80 atoms): 42 to 260 s each on 8 vCPUs (AMD EPYC, Intel Xeon).", "r²SCAN single point of a reference in our DFT code, 2 runs (2 to 4 atoms): 5 to 6 s each on 8 vCPUs (AMD EPYC)."]}